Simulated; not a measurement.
{"formula": "TaNbCo4", "space_group": "F-43m", "property": "relaxed structure and formation energy", "method": {"name": "r²SCAN", "program": "dft", "known_error": "On magnetic metals in our tests, it missed measured formation enthalpies by 0.08 eV per atom and volumes by 2% on average. Its competing phases and elements may have used any of our builds. Put on one zero, their energies agreed within 0.13 meV per atom in nine of ten, but about one magnetic run in fifty ended in another state."}, "notes": ["A learned potential took the relaxation's first steps, and DFT finished it. No distortion of lower symmetry was looked for, except any that an order of spins or orbitals brings, so the crystal may be unstable against one.", "The values with spin–orbit coupling rest on a further run, with no atom moved and the spins started along c. All the others leave it out.", "The hull is built from a list of measured and predicted phases of these elements, in the same method. Most of those were relaxed by a learned potential and then loosely by DFT, which in a few left the potential's cell as it was.", "In our tests the cohesive energies of 22 transition metals missed by 0.4 eV per atom on average, and a compound carries its elements' errors in proportion.", "The states at the Fermi level are averaged over about 0.1 eV.", "The formation energy is relative to bcc Ta, bcc Nb and ferromagnetic fcc Co (lower in r²SCAN than its usual form).", "Our list of phases has no other structure of this formula, so none was compared.", "r²SCAN puts the magnetic metals Cr, Fe and Co too low in energy beside many of their compounds, so one that has been made can seem unstable, most of all where that element is among its competing phases. In our tests, the formation energies of CoSb, Co₂P, Zr₂Co, HfCo₂, FeGe, FeSi and Cr₃Si lay about 0.1 to 0.2 eV per atom above measured ones, but those of Pt's alloys with Cr or Fe (CrPt₃, FePt, FePt₃ and Fe₃Pt) lay about as far below.", "r²SCAN can give a metal moments that are too large, or that the real one lacks, and can choose the wrong order."], "values": {"formation_energy_eV_per_atom": -0.087, "energy_above_hull_meV_per_atom": 24, "cohesive_energy_eV_per_atom": 5.64, "band_gap_eV": 0.0, "states_at_fermi_level_per_eV_per_atom": 0.63, "unenhanced_sommerfeld_coefficient_mJ_per_K2_per_mol_of_atoms": 1.48, "density_g_per_cm3": 10.93, "volume_Å3_per_atom": 12.91, "magnetic_order": "ferromagnetic", "kind_of_order_is_decided_in_this_method": true, "net_moment_μB_per_formula_unit": 6.47, "formation_energy_with_spin_orbit_eV_per_atom": -0.089, "band_gap_with_spin_orbit_eV": 0.0, "states_at_fermi_level_with_spin_orbit_per_eV_per_atom": 0.64, "dimensions_of_bonding": 3, "is_polar": false, "nearest_neighbours_Å": {"Co–Co": 2.39, "Nb–Co": 2.81, "Ta–Co": 2.81}, "neighbours": {"Ta": "12 Co at 2.81 Å and 4 Nb at 2.93 Å", "Nb": "12 Co at 2.81 Å and 4 Ta at 2.93 Å", "Co": "6 Co at 2.39 Å, 3 Nb at 2.81 Å and 3 Ta at 2.81 Å [icosahedron]"}, "lowest_mixture_of_other_formulas": [{"formula": "NbCo", "space_group": "Pm-3m", "share_of_atoms": 0.333, "formation_energy_eV_per_atom": -0.127, "structure_is_from": "the Materials Project"}, {"formula": "TaCo", "space_group": "Pm-3m", "share_of_atoms": 0.333, "formation_energy_eV_per_atom": -0.207, "structure_is_from": "the Materials Project"}, {"formula": "Co", "share_of_atoms": 0.333}], "energy_above_that_mixture_meV_per_atom": 24}, "structure": {"cell": {"a": 6.766}, "sites": [["Ta", "4a", 0, 0, 0], ["Nb", "4c", 0.25, 0.25, 0.25], ["Co", "16e", 0.625, 0.625, 0.625]], "relaxed_in": "r²SCAN", "before_relaxation": {"source": "a calculated one from the Alexandria database", "space_group": "F-43m", "cell": {"a": 6.736}, "sites": [["Ta", "4a", 0, 0, 0], ["Nb", "4c", 0.25, 0.25, 0.25], ["Co", "16e", 0.6252, 0.6252, 0.6252]]}}, "run_times": {"relaxation_and_ground_state": ["The learned potential PET-OMat, first guess at the structure, which DFT may not use (6 atoms): 22 s on 4 vCPUs (AMD EPYC).", "r²SCAN single point, 14 runs: from 6 s (6 atoms, 5×5×5 k-mesh, spin-polarised) to 51 s (6 atoms, 1,152 k-points, spin-polarised) on 4 vCPUs (AMD EPYC), summing to 4.9 min.", "r²SCAN single point (12 atoms, 784 k-points, spin-polarised): 25 s on 16 vCPUs (AMD EPYC).", "r²SCAN relaxation (6 atoms, 8×8×8 k-mesh, spin-polarised, 5 steps): 22 s on 4 vCPUs (AMD EPYC).", "r²SCAN relaxation, 4 runs (spin-polarised): from 12 s (6 atoms, 8×8×8 k-mesh, 4 steps) to 20 s (12 atoms, 256 k-points, 7 steps) on 16 vCPUs (AMD EPYC), summing to 64 s.", "r²SCAN single point with band energies (6 atoms, 11×11×11 k-mesh, bands at 108 k-points, spin-polarised): 37 s on 4 vCPUs (AMD EPYC).", "r²SCAN single point with density of states (6 atoms, 6×6×6 k-mesh, 12×12×12 k-mesh for the density of states, spin-polarised): 18 s on 4 vCPUs (AMD EPYC).", "r²SCAN+SOC single point with density of states (6 atoms, 6×6×6 k-mesh, 12×12×12 k-mesh for the density of states): 26 s on 16 vCPUs (AMD EPYC).", "Together these used 57 vCPU-minutes."]}}